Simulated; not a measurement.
{"formula": "K2Fe(SO4)F3", "space_group": "Pbcn", "property": "surface energy and band edges", "of": {"face": "(1 0 0)", "termination": "K, with F at 0.33 Å beneath it as cut"}, "method": {"name": "r²SCAN+U (U = 2.5 eV on Fe) on a slab, with HSE06 for the band edges that are marked so", "program": "dft", "known_error": "Magnets with a gap are untested, and on ten faces of other crystals ionisation energies were on average 0.8 eV too low in r²SCAN and 0.4 eV off in HSE06, and up to 1.7 and 1.1 too low. No slab in those tests had a U."}, "notes": ["The slab was started in the crystal's magnetic order, and no other was tried at the face.", "The band edges are the crystal's own, and leave out the face's states in the gap.", "The moments are sizes, for each element's outermost atoms, however deep those lie. Each is within a sphere whose radius is about 0.4 of its atom's shortest bond, so a change in that bond at the face changes the value by that alone.", "The cut breaks 13.3 K–F (2.72 to 2.89 Å) and 13.3 K–O (2.77 to 3.20 Å) bonds per nm², for the two new faces together.", "With a U, the d or f electrons at a face may have several states, and no other was sought.", "The slab is bare and stoichiometric. A learned potential (PET-OMat) chose its cut and starting positions, from which r²SCAN+U relaxed it, with its middle held. A reconstruction may have been missed.", "The remaining notes are on the crystal's structure and ground state.", "In our tests on oxides, the gap in r²SCAN with a U missed measured ones by 0.5 eV on average, and was about as often too wide as too narrow.", "r²SCAN+U can choose the wrong magnetic order, or give one to a crystal that really has none."], "values": {"surface_energy_J_per_m2": 0.34, "ionisation_energy_eV": 6.12, "electron_affinity_eV": 3.22, "ionisation_energy_hse06_eV": 6.99, "electron_affinity_hse06_eV": 2.91, "gap_at_face_eV": 2.8, "filled_surface_states_above_valence_top_eV": 0.11, "tensile_surface_stress_averaged_over_directions_N_per_m": 0.1, "outer_atoms_move_out_from_slab_middle_A": {"K": -0.33}, "moment_within_spheres_of_topmost_atoms_μB": {"Fe": 3.98}, "their_moment_within_spheres_in_the_crystal_μB": {"Fe": 4.01}}, "structure": {"cell": {"a": 10.955, "b": 8.412, "c": 7.167}, "sites": [["K", "8d", 0.1967, 0.3284, 0.1877], ["Fe", "4a", 0, 0, 0], ["S", "4c", 0, 0.6854, 0.25], ["O", "8d", 0.0582, 0.2081, 0.6054], ["O", "8d", 0.0967, 0.4086, 0.8352], ["F", "4c", 0, 0.1027, 0.25], ["F", "8d", 0.1661, 0.0596, 0.9751]], "relaxed_in": "r²SCAN+U (U = 2.5 eV on Fe)", "starting_structure": "a calculated one from the Materials Cloud three-dimensional crystals database, as copied in the data set Massive Atomic Diversity", "slab": {"atoms": 88, "thickness_A": 21.9, "surface_cell": {"a": 7.17, "b": 8.41, "gamma": 90.0}}}, "ground_state": {"method": "r²SCAN+U", "program": "dft", "energy_above_hull_meV_per_atom": 0, "magnetic_order": "antiferromagnetic"}, "run_times": {"this_property": ["The learned potential PET-OMat, first guess at the structure, which DFT may not use (44 atoms): 11 s on 4 vCPUs (Intel Xeon).", "The learned potential PET-OMat, screening and relaxations of candidate slabs, 4 runs: from 2.7 min (at most 96 atoms, 1 face) to 18 min (at most 200 atoms, 6 faces) on 16 vCPUs (AMD EPYC), summing to 33 min.", "r²SCAN+U relaxation in a fixed cell, 6 runs (6 k-points, spin-polarised, cell with vacuum): from 67 s (44 atoms, 6 steps) to 7.2 min (132 atoms, 8 steps) on 16 vCPUs (Intel Xeon), summing to 21 min.", "r²SCAN+U single point, 12 runs (spin-polarised): from 22 s (44 atoms, 3×3×3 k-mesh) to 5.0 min (132 atoms, 6 k-points, cell with vacuum) on 16 vCPUs (Intel Xeon), summing to 17 min.", "r²SCAN+U single point with band energies, 4 runs (spin-polarised): from 27 s (44 atoms, 12 k-points, bands at 1 k-point) to 6.6 min (132 atoms, 6 k-points, bands at 14 k-points, cell with vacuum) on 16 vCPUs (Intel Xeon), summing to 16 min.", "HSE06 single point with band energies (44 atoms, 12 k-points, bands at 6 k-points, spin-polarised): 75 s on 32 vCPUs (Intel Xeon).", "HSE06 single point, 3 runs (spin-polarised, cell with vacuum): from 2.7 min (44 atoms, 4 k-points) to 8.3 min (88 atoms, 4 k-points) on 16 vCPUs (Intel Xeon), summing to 17 min.", "Together these used 29 vCPU-hours.", "These runs were for 3 cuts of its faces together."]}}